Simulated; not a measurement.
{"formula": "(H3O)Fe(H5O2)F5·2H2O", "space_group": "Pc", "property": "relaxed structure and formation energy", "method": {"name": "r²SCAN+U+rVV10 (U = 2.5 eV on Fe)", "program": "dft", "known_error": "On molecular and organic crystals with hydrogen in our tests, none with a Hubbard U, it put 14 formation energies 0.1 eV per atom below their measured enthalpies, and made volumes 5% too small, on average. Its competing phases and elements may have used any of our builds. Put on one zero, their energies agreed within 0.13 meV per atom in nine of ten, but about one magnetic run in fifty ended in another state."}, "notes": ["A learned potential took the relaxation's first steps, and DFT finished it. No distortion of lower symmetry was looked for, except any that an order of spins or orbitals brings, so the crystal may be unstable against one.", "The hull is built from a list of measured and predicted phases of these elements, in the same method. Most of those were relaxed by a learned potential and then loosely by DFT, which in a few left the potential's cell as it was.", "The energies of the metals with a U, and of O₂, F₂ and Cl₂, each have a shift that is fitted to measured formation enthalpies.", "In our tests on fluorides of Cr and Co, the method favoured the metal's higher valence by about 0.2 eV per metal atom, which bears on the energy above the hull.", "The formation energy leaves out zero-point energy, which matters with so much hydrogen.", "A label such as O1 counts that element's sites, in the structure's order.", "The formation energy is relative to Fe's fitted energy, O₂'s fitted energy, H₂ molecules and F₂'s fitted energy.", "Our list of phases has no other structure of this formula, so none was compared.", "Its gap is called direct or indirect in the zone of the magnetic cell, which is twice as large as the crystal's primitive cell and folds its bands.", "In our tests on oxides, the gap in r²SCAN with a U missed measured ones by 0.5 eV on average, and was about as often too wide as too narrow.", "r²SCAN+U+rVV10 can choose the wrong magnetic order, or give one to a crystal that really has none."], "structure": {"cell": {"a": 7.83, "b": 3.887, "c": 13.492, "beta": 108.09}, "sites": [["Fe", "2a", -0.001, 0.0083, -0.0007], ["O", "2a", 0.1473, 0.3892, 0.7829], ["O", "2a", 0.4646, 0.3211, 0.1681], ["O", "2a", 0.4979, 0.3604, 0.5058], ["O", "2a", 0.5261, 0.3165, 0.8249], ["O", "2a", 0.8448, 0.3999, 0.2152], ["H", "2a", 0.1684, 0.2315, 0.7302], ["H", "2a", 0.1676, 0.2521, 0.8478], ["H", "2a", 0.3439, 0.2098, 0.153], ["H", "2a", 0.3937, 0.2063, 0.481], ["H", "2a", 0.4758, 0.4514, 0.1051], ["H", "2a", 0.4925, 0.4792, 0.2371], ["H", "2a", 0.5166, 0.4318, 0.8877], ["H", "2a", 0.6056, 0.2143, 0.5255], ["H", "2a", 0.6459, 0.2107, 0.8427], ["H", "2a", 0.8284, 0.2588, 0.1517], ["H", "2a", 0.8293, 0.2405, 0.269], ["H", "2a", 0.9983, 0.4899, 0.7496], ["F", "2a", 0.0021, 0.4889, 0.5014], ["F", "2a", 0.1698, 0.0164, 0.1387], ["F", "2a", 0.2029, 0.0231, 0.9473], ["F", "2a", 0.799, 0.0167, 0.0534], ["F", "2a", 0.8362, 0.0145, 0.8605]], "relaxed_in": "r²SCAN+U+rVV10 (U = 2.5 eV on Fe)", "before_relaxation": {"source": "a guess, made by putting other elements into another crystal's structure, and relaxing or resizing it with learned potentials", "space_group": "Pc", "cell": {"a": 8.032, "b": 3.938, "c": 13.903, "beta": 107.64}, "sites": [["Fe", "2a", 0, 0.0164, 0], ["O", "2a", 0.1373, 0.3598, 0.7776], ["O", "2a", 0.4582, 0.3401, 0.1646], ["O", "2a", 0.4975, 0.3337, 0.506], ["O", "2a", 0.5355, 0.344, 0.8253], ["O", "2a", 0.8578, 0.3653, 0.222], ["H", "2a", 0.1555, 0.209, 0.7241], ["H", "2a", 0.1579, 0.2313, 0.8414], ["H", "2a", 0.3407, 0.2267, 0.149], ["H", "2a", 0.3947, 0.1847, 0.4812], ["H", "2a", 0.4728, 0.473, 0.1051], ["H", "2a", 0.4928, 0.476, 0.2342], ["H", "2a", 0.5201, 0.4607, 0.8839], ["H", "2a", 0.6026, 0.1909, 0.5235], ["H", "2a", 0.6511, 0.2374, 0.845], ["H", "2a", 0.8408, 0.2317, 0.1589], ["H", "2a", 0.844, 0.2129, 0.276], ["H", "2a", 0.9985, 0.4944, 0.7499], ["F", "2a", 0.0019, 0.4808, 0.5013], ["F", "2a", 0.173, 0.0264, 0.1339], ["F", "2a", 0.1925, 0.0252, 0.9436], ["F", "2a", 0.8105, 0.0214, 0.0581], ["F", "2a", 0.835, 0.0223, 0.8668]]}}, "values": {"formation_energy_eV_per_atom": -1.486, "energy_above_hull_meV_per_atom": 0, "band_gap_eV": 3.86, "gap_is_direct": false, "least_direct_gap_eV": 3.87, "density_g_per_cm3": 2.07, "volume_Å3_per_atom": 8.49, "magnetic_order": "antiferromagnetic", "kind_of_order_is_decided_in_this_method": true, "net_moment_μB_per_formula_unit": 0.0, "dimensions_of_bonding": 1, "is_polar": true, "nearest_neighbours_Å": {"O–H": 0.98, "H–F": 1.52, "Fe–F": 1.91}, "neighbours": {"Fe": "6 F at 1.91 to 1.95 Å [FeF₆ octahedron]", "O1 and O5": "3 H (2 at 0.99 and 1 at 1.18 to 1.22 Å)", "O2": "3 H (1 at 1.00, 1 at 1.02 and 1 at 1.08 Å)", "O3": "2 H at 0.98 Å (107° apart)", "O4": "3 H (2 at 0.98 and 1 at 1.38 Å)", "H1, H2, H3, H4, H8, H9, H10 and H11": "1 O at 0.98 to 1.00 Å, facing 1 F at 1.52 to 1.70 Å (O–H···F 171 to 177°)", "H5": "1 O at 1.02 Å, facing 1 O at 1.58 Å (O–H···O 177°)", "H6": "2 O at 1.08 and 1.38 Å (179° apart)", "H7": "1 O at 0.98 Å, facing 1 O at 1.83 Å (O–H···O 179°)", "H12": "2 O at 1.18 and 1.22 Å (179° apart)", "F1": "2 Fe at 1.93 and 1.95 Å (178° apart)", "F2, F3, F4 and F5": "1 H at 1.52 to 1.58 Å (bonded to another atom) and 1 Fe at 1.91 to 1.94 Å"}, "shortest_distances_of_other_pairs_Å": {"Fe–Fe": 3.89}, "lowest_mixture_of_other_formulas": [{"formula": "FeF3·2H2O", "space_group": "P2_1/c", "share_of_atoms": 0.435, "formation_energy_eV_per_atom": -1.723, "structure_is_by_analogy": true}, {"formula": "(H3O)F", "space_group": "Pnma", "share_of_atoms": 0.435, "formation_energy_eV_per_atom": -1.368, "structure_is_from": "the Materials Project"}, {"formula": "H2O", "space_group": "R-3", "share_of_atoms": 0.13, "formation_energy_eV_per_atom": -1.085, "structure_is_from": "the Materials Project"}], "energy_above_that_mixture_meV_per_atom": -1}, "notes_on_the_results": {"notes": ["Through its 6 F, Fe shares corners with 2 Fe (Fe–F–Fe 178°). That count leaves out O.", "The strongest bonds, judged by their lengths, form chains and separate H₅O₂ and H₂O groups, and the shortest contact between those is H–F at 1.52 Å. Between atoms other than H it is O–F at 2.51 Å.", "The relaxed crystal is itself among the listed phases, one built by analogy with a form of AlO₅H₁₂F₅.", "Occupations of the d shells' natural orbitals, out of 1 for each spin, with U = 2.5 eV on Fe: Fe, majority 0.99 × 5 and minority 0.21, 0.19, 0.08 × 3."]}, "run_times": {"relaxation_and_ground_state": ["The learned potential PET-OMat, first guess at the structure, which DFT may not use (46 atoms): 18 s on 4 vCPUs (AMD EPYC).", "r²SCAN+U+rVV10 single point, 21 runs: from 6 s (46 atoms, 24 k-points, spin-polarised, light settings) to 30 s (92 atoms, 15 k-points, spin-polarised, light settings) on 16 vCPUs, summing to 6.4 min.", "r²SCAN+U+rVV10 relaxation, 3 runs (spin-polarised): from 28 s (46 atoms, 24 k-points, 11 steps) to 2.6 min (92 atoms, 64 k-points, 6 steps) on 16 vCPUs, summing to 4.4 min.", "r²SCAN+U+rVV10 single point with band energies, 2 runs (92 atoms, 64 k-points, spin-polarised): 64 s (bands at 50 k-points) and 3.3 min (bands at 36 k-points) on 16 vCPUs.", "Together these used 4.1 vCPU-hours."]}}